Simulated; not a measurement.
{"film": "amorphous Ga–Zn oxide (Ga:Zn = 5:1)", "defect": "an oxygen vacancy", "method": "Plane-wave PAW DFT in VASP 6.6.1, with the potentials In_d, Ga_d_GW, Zn, O and H, at 450 eV, in a periodic amorphous cell of about 72 metal atoms, made self-consistent at the one k-point (¼, ¼, ¼). Each run begins with a rough one in PBEsol, which in a charged cell gives a BRMIX warning, as it starts from neutral atoms. Every run is a single point at a structure that r²SCAN relaxed in our DFT code, in a cell that a learned potential had quenched. A defect's structure is a minimum from a search about one site. It needn't be the lowest there, nor its charge the stable one. The cell has one defect for about 100 O, and a uniform background cancels any charge. Its O are matched to the perfect film's by the least movement, which also names any vacant site, and a distance from the defect is from the nearest of that site and its H. r²SCAN and LAK are meta-GGAs, and HSE06 is a screened hybrid. A quadrupole coupling, as NMR sees it, is C_Q = eQV_zz/h, where V_zz is the largest principal value in size of the electric field gradient at the nucleus, with the atoms at rest and no spin. η is that tensor's asymmetry, from 0 to 1, and near 1 the sign of C_Q means little. Q is 2.85783 for ²H, −25.58 for ¹⁷O, 772 for ¹¹⁵In, 107 for ⁷¹Ga and 122 for ⁶⁷Zn, in mb (Pyykkö, Mol. Phys. 116, 1328, 2018), the last good to 8%. The cores are frozen, so their polarisation is left out. The atoms described are any H, any hydroxyl's O, the nearest metal to any H on metal and, where electrons are trapped, the nearby metal or pair of metals whose spheres gain most s electrons in r²SCAN. Beside an H, those must also match the metals that hold the electrons in our DFT code. If that leaves no O or no metal, the most changed one is added, which is that within 4 Å whose 1s level the defect moves most, up or down. In, Ga and Zn count as bonded to O within 2.65, 2.35 and 2.5 Å, and to H within 2.45, 2.2 and 2.25, and H to O within 1.3.", "film's_making": "The film is modelled by 8 cubic, periodic and stoichiometric cells of 174 atoms, with no surface and no hydrogen of their own. A learned potential cooled each from a melt, at 10 K/ps from 1,900 to 700 K, at no pressure. r²SCAN relaxed the cells to zero pressure, though a cube keeps a shear stress of about 1 GPa, and aged them: it put a vacancy (neutral, and +2) or a proton at each O, or a hydride beside each metal atom, relaxed, undid that and relaxed again, and kept any form that was over 0.04 eV lower with no O–O or metal–metal bond. A wider search can still find lower ones. A sputtered or ALD film isn't made so, and its structure may differ.", "known_errors": "Against PySCF's r²SCAN with all electrons in 11 small molecules, the gradients at In, Ga and Zn were on average 10 to 12% too small with the usual potentials, and 2 to 4% with semicore ones, which free the next s and p shells. With either they were about 4% too small at O, and 3% too large at H. In four cells of amorphous InGaZnO₄, semicore potentials raised In's by 10%, Ga's by 9% and Zn's by 4%. No value here is corrected for that. In five defects' cells with the usual potentials, a cutoff of 600 eV or four k-points moved an element's in r²SCAN by under 1% on average. No larger cell was tried, and no second code has repeated a film.", "lab_check": "Against seven measured couplings of Zn, Ga and O in crystalline oxides and hydroxides, r²SCAN's median miss was 20%, which misses our bar of 15%, LAK's 20% and HSE06's 18%. r²SCAN's were 20 to 26% too small at three Ga, 43% at the one Zn, and up to 17% too large at three O. With semicore potentials, which we tried afterwards, its median miss was 18%. We found none at In or H, or in a film.", "series": "Quadrupole couplings: oxygen vacancies in amorphous Ga–Zn oxide (Ga:Zn = 5:1)", "cell": {"name": "cell 4, site 169", "atoms_with_no_defect": "Ga60 Zn12 O102", "side_Å": 12.78, "film's_density_g/cm³": 5.2}, "charge": "+2", "metals_about_the_vacant_site_in_the_perfect_film": "Ga3", "atoms_within_4_Å_of_the_defect_or_described_below,_by_their_numbers_in_this_cell,_xyz_in_Å": "the vacant site: 0.00 0.00 0.00; O 132: -2.25 -0.75 0.52; Ga 37: -1.10 -2.22 0.75; O 120: 2.70 0.04 -0.15; Ga 53: -2.40 1.08 0.74; O 78: -1.16 1.57 1.97; O 98: -0.39 -1.36 2.38; Ga 46: 2.25 1.55 0.81; O 127: 1.73 2.33 -0.80; Ga 59: -0.03 0.36 3.00; O 115: 1.39 1.32 2.37; O 129: -2.62 1.73 -0.92; O 172: -1.19 -2.95 -1.10; Ga 11: 2.70 0.71 -1.90; O 103: 1.39 0.95 -3.20; O 163: 0.21 -3.59 0.81; Zn 63: -3.67 -0.03 -1.34", "about_this_form": ["The perfect film here is a lower form of the cell, to which the search for this defect led."], "nuclei": [{"nucleus": "¹⁷O of atom 115", "is": "the most changed O within 4 Å", "neighbours_(and_how_many_O_each_metal_has)": "Ga at 1.80 Å (4 O), Ga at 1.82 Å (5 O), Zn at 2.09 Å (5 O)", "from_the_defect_Å": 3.04, "in_the_perfect_film": "Ga at 1.83 Å (4 O), Ga at 1.84 Å (5 O), Zn at 2.03 Å (5 O)", "moved_from_there_Å": 0.18, "in_the_perfect_film_in_r²SCAN": {"C_Q_MHz": 4.87, "η": 0.87}, "C_Q_MHz": {"r²SCAN": 4.93, "LAK": 4.67, "HSE06": 5.06}, "η": {"r²SCAN": 0.86, "LAK": 0.85, "HSE06": 0.89}}, {"nucleus": "⁷¹Ga of atom 59", "is": "the most changed metal within 4 Å", "neighbours": "O at 1.82, 1.87, 1.94, 1.95 and 2.05 Å; nearest metal Ga at 2.85 Å", "from_the_defect_Å": 3.02, "in_the_perfect_film": "O at 1.84, 1.86, 1.89, 2.06 and 2.11 Å; nearest metal Ga at 2.84 Å", "moved_from_there_Å": 0.12, "in_the_perfect_film_in_r²SCAN": {"C_Q_MHz": 23.3, "η": 0.49}, "C_Q_MHz": {"r²SCAN": -14.1, "LAK": -14.2, "HSE06": -14.6}, "η": {"r²SCAN": 0.91, "LAK": 0.89, "HSE06": 0.91}}], "other_atoms_within_4_Å": {"columns": "the atom (and its neighbours), its distance from the defect in Å, C_Q in MHz in the perfect film in r²SCAN, the same here in r²SCAN, LAK and HSE06, and η here in r²SCAN", "rows": ["O 132 (Ga3Zn) 2.43 4.16 4.72 4.58 4.85 0.96", "Ga 37 (5 O) 2.59 -22.1 34.7 34.9 35.6 0.53", "O 120 (Ga3) 2.70 5.86 4.80 4.38 4.99 0.35", "Ga 53 (4 O) 2.73 -16.5 -19.4 -19.4 -20.2 0.63", "O 78 (Ga3, was Ga4) 2.77 3.20 4.36 4.05 4.46 0.33", "O 98 (Ga3) 2.77 6.39 6.10 5.71 6.30 0.45", "Ga 46 (4 O) 2.85 -15.0 20.8 20.7 21.7 0.94", "O 127 (Ga3, was Ga2Zn) 3.01 4.68 4.44 4.10 4.58 0.82", "O 129 (Ga2Zn) 3.27 6.00 -5.54 -5.18 -5.78 0.98", "O 172 (Ga3) 3.36 4.94 5.01 4.56 5.24 0.47", "Ga 11 (5 O, was 4 O) 3.37 -16.9 -16.1 -16.1 -16.7 0.63", "O 103 (Ga2Zn) 3.62 5.03 4.67 4.23 4.90 0.41", "O 163 (Ga3) 3.68 -4.87 -4.71 -4.48 -4.83 0.81", "Zn 63 (5 O) 3.90 -13.9 -20.1 -20.4 -20.7 0.51"]}, "run_times": ["r²SCAN ground state, with core levels and field gradients, in VASP, 2 runs (173 to 174 atoms): 418 to 604 s each on 16 vCPUs (AMD EPYC, Intel Xeon).", "LAK ground state, with core levels and field gradients, in VASP (173 atoms): 685 s on 16 vCPUs (AMD EPYC).", "HSE06 ground state, with core levels and field gradients, in VASP (173 atoms): 3,408 s on 16 vCPUs (AMD EPYC)."]}